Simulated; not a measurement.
{"property": "adsorption energy", "adsorbate": "Si(OEt)4", "adsorbate_name": "tetraethoxysilane", "adsorbate_formula": "C8H20O4Si", "surface": "bare Cu₂O(111)", "series": ["Adsorption of the compounds SiX4 on bare Cu₂O(111), changing the ligands", "Adsorption of Si(OEt)4 on bare oxides, changing the oxide"], "definition": "The energy of the slab with one adsorbate, less those of the relaxed clean slab and the free adsorbate, so that a negative one means binding. It has no zero-point, thermal or spin–orbit term.", "method": "Plane-wave PAW DFT, with a dipole correction and Gaussian smearing of 0.01 eV, extrapolated to none. r²SCAN+rVV10 relaxed the slabs at a cutoff of 570 eV with the Γ point. rev-vdW-DF2, RPBE-D3, HSE06-D3 and ωB97M-V are self-consistent single points on those structures, at 510 eV (570 for ωB97M-V). D3 is the dftd3 library's, with zero damping for RPBE and Becke–Johnson damping for HSE06. The free adsorbate is in a box, at Γ, relaxed from a conformer that the learned potential OrbMol chose. The DFT code's cutoffs are the middle of a smooth edge, and its single points have its search for lower electronic states. The slab's runs have no spin, and that with the adsorbate was tested for a magnetic state.", "slab": "The slab was cut from the bulk crystal, with 4 trilayers, of which the lowest 2 are held. Its back is bare and relaxed. Its cell has 32 O and 64 Cu, and one adsorbate on one side, which is 0.81 per nm².", "search": "The learned potential PET-MAD with D3 and another learned potential proposed poses from 240 starts and 48 further moves. DFT took a few steps in 10 trials, and went on to relax 4. The search was for the whole molecule, and didn't look for its reactions, whose products may lie much lower. Starts were put in contact, so a barrier may lie between the gas and a structure here.", "known_errors": "Against 25 measured energies of small molecules on bare MgO, TiO₂ and ZnO, r²SCAN+rVV10 passed our check. It missed them by 0.12 eV on average (20% of their mean), always binding too strongly, and changes between like cases by 0.08 eV (23%). The other methods' errors in the energies were 9% in rev-vdW-DF2, 17% in RPBE-D3, 24% in HSE06-D3 and 19% in ωB97M-V. None of those adsorbates had Si, so this case counts as unchecked. In 76 adsorptions of molecules on silicon and, less often, its oxide and nitride, mostly weak ones, the mean differences from our values corrected to CCSD(T) were 8% (0.05 eV) for r²SCAN+rVV10, 10% for rev-vdW-DF2, 12% for ωB97M-V, 15% for RPBE-D3 and 17% for HSE06-D3. In 70 random cases, two searches that were at least as thorough as this one differed by over 0.05 eV in five (by up to 1.2 eV, or about 50%), and in a sixth only one of them found a minimum with the molecule whole. So a lower structure is missed in a few per cent or more. In 25 cases, 1.3 to 2 times the area moved the energy by 0.02 eV on average (1%), and 0.19 at most. In 27 cases on nine crystalline faces, a slab half as thick again moved it by 0.01 eV on average (1%) and 0.08 at most, but on rutile TiO₂(110) the thickness moved it by up to 0.3 eV (12%).", "notes": ["This is the stoichiometric face, whose singly bonded Cu have sunk sideways, 1.6 Å from their sites, and move easily. A face without them may be more stable, and wasn't tried.", "Relaxed again without the adsorbate, the slab ended 0.12 eV below its first form in r²SCAN+rVV10, and the energies count from that lower one. The search was then made again on the lowered slab, and its counts are of that second one."], "adsorption_energy_eV": {"r²SCAN+rVV10": -2.27, "rev-vdW-DF2": -1.74, "RPBE-D3": -2.23, "HSE06-D3": -2.61, "ωB97M-V": -2.68}, "agreement": "The 5 functionals agree on the sign. They span 0.94 eV, or 41% of r²SCAN+rVV10's value.", "log10_of_the_desorption_rate_per_s": {"about": "Only an estimate, which takes the binding energy for the barrier. Its prefactor of 1e16 per second is assumed, and could be off by two or three powers of ten. Each 0.1 eV of error in the energy is about another, and r²SCAN+rVV10 mostly binds too strongly, so the true rate is probably higher, and may lie outside the range. A reaction may come first.", "150 °C": {"r²SCAN+rVV10": -11, "range_over_the_functionals": [-16, -5]}, "300 °C": {"r²SCAN+rVV10": -4, "range_over_the_functionals": [-8, 1]}}, "in_r²SCAN+rVV10": {"geometry": {"about": "A bond here is a distance within 0.4 Å of the sum of two covalent radii, or 0.3 Å with H.", "binding": "2 of its O are each bonded to 1 Cu of the surface; its Si is bonded to 1 O of the surface.", "bonds_to_the_surface": {"adsorbate O (which had bonds to 1 C and 1 Si) to surface Cu (which had bonds to 1 O)": {"ang": [1.89, 1.91], "bond_index_ICOBI": [0.32, 0.31]}, "adsorbate Si (which had bonds to 4 O) to surface O (which had bonds to 3 Cu)": {"ang": [1.71], "bond_index_ICOBI": [0.64]}}, "height_of_its_lowest_O_over_the_outermost_O_ang": 1.15, "its_most_changed_bonds_free_and_adsorbed_ang": {"Si–O": [[1.625, 1.872], [1.625, 1.843], [1.625, 1.642], [1.625, 1.637]], "C–O": [[1.427, 1.445], [1.427, 1.44], [1.427, 1.418], [1.427, 1.423]]}, "largest_move_in_the_slab_but_for_H_ang": {"Cu": 1.16}, "shortest_distance_to_its_periodic_images_ang": 2.72}, "parts_of_the_energy_eV": {"straining_the_slab": 1.21, "straining_the_adsorbate": 3.85, "between_its_periodic_images_without_the_slab": -0.03, "joining_the_two_in_those_shapes": -7.3}, "rVV10's_term_within_the_whole_eV": -1.01, "bader_charges_e": {"net_on_the_adsorbate's_atoms": 0.14, "at_its_closest_bonds_before_and_after": {"adsorbate O (which had bonds to 1 C and 1 Si)": [-1.42, -1.3], "surface Cu (which had bonds to 1 O)": [0.33, 0.59], "adsorbate Si (which had bonds to 4 O)": [3.32, 3.31], "surface O (which had bonds to 3 Cu)": [-1.07, -1.39]}}, "dipole_of_the_free_adsorbate_debye": 0.01, "shift_of_the_vacuum_level_on_adsorption_eV": -0.72, "other_relaxed_structures": [{"binding": "2 of its O are each bonded to 1 Cu of the surface; its Si is bonded to 1 O of the surface.", "closest_bonds": ["adsorbate O (which had bonds to 1 C and 1 Si) to surface Cu (which had bonds to 1 O), 1.89 Å", "adsorbate O (which had bonds to 1 C and 1 Si) to surface Cu (which had bonds to 1 O), 1.91 Å"], "energy_from_the_same_zero_eV": -1.95}, {"binding": "1 of its O is bonded to 1 Cu of the surface.", "closest_bonds": ["adsorbate O (which had bonds to 1 C and 1 Si) to surface Cu (which had bonds to 1 O), 1.94 Å"], "energy_from_the_same_zero_eV": -1.71}], "structure": {"about": "In Å, from the slab's nearest atom, with z along the outward normal.", "cell_ang": [[11.965, 0.0, 0.0], [-5.982, 10.362, 0.0], [0.0, 0.0, 33.0]], "adsorbate": ["Si 0.65 -0.37 1.54", "C 2.76 3.06 2.33", "C 2.47 1.58 2.44", "O 1.66 1.15 1.32", "H 1.84 3.65 2.29", "H 3.34 3.28 1.43", "H 3.35 3.38 3.19", "H 1.91 1.35 3.35", "H 3.40 0.99 2.44", "C 3.81 -2.54 2.68", "C 2.32 -2.40 2.52", "O 2.03 -1.09 2.05", "H 4.06 -3.55 3.01", "H 4.31 -2.36 1.72", "H 4.20 -1.82 3.40", "H 1.94 -3.15 1.82", "H 1.81 -2.57 3.48", "C -1.79 2.06 2.44", "C -1.65 0.56 2.63", "O -0.28 0.18 2.77", "H -1.37 2.60 3.29", "H -1.25 2.38 1.54", "H -2.84 2.34 2.33", "H -2.17 0.24 3.54", "H -2.11 0.03 1.79", "C -0.78 -4.15 2.36", "C -0.91 -2.65 2.42", "O -0.23 -2.01 1.32", "H -1.30 -4.60 3.21", "H -1.25 -4.55 1.45", "H 0.26 -4.47 2.38", "H -1.97 -2.37 2.37", "H -0.51 -2.25 3.35"], "nearest_atoms_of_the_slab": ["O 0.00 0.00 0.00", "Cu -0.24 -2.77 -0.41", "Cu 2.38 1.57 -0.40", "Cu -2.18 -5.45 -0.62", "Cu 2.88 -3.49 -0.48", "Cu -1.68 -0.57 -0.65", "O 2.58 -5.10 0.31", "Cu -0.19 1.74 -0.70", "Cu 1.45 -0.79 -1.04", "O -3.65 -4.64 0.07", "O -0.42 3.55 -0.89", "Cu -1.97 4.43 -0.39", "Cu 4.39 -0.47 -0.49", "O 3.10 -1.72 -0.91", "Cu 5.53 2.26 -0.37", "O -0.59 -6.35 -0.90", "Cu 5.31 -3.89 -0.76", "Cu 0.98 4.69 -0.50", "O 5.61 0.60 0.30", "Cu 1.07 -5.73 -0.43", "O -3.41 -1.15 -0.89", "Cu -3.54 -2.96 -0.56", "Cu -4.08 2.36 -0.86", "Cu -4.87 -0.10 -0.47", "O -0.21 -3.26 -2.20", "O 2.81 2.06 -2.14"]}}, "orbital_levels_from_the_vacuum_eV": {"about": "A thin slab's edges differ from a thick crystal's, and may be those of either face. An empty level within 1.2 eV of the vacuum is left out.", "r²SCAN+rVV10": {"free_adsorbate": {"highest_filled": -6.66}, "clean_slab_on_the_mesh": {"highest_filled": -5.03, "lowest_empty": -4.17}, "with_the_adsorbate_on_the_mesh": {"highest_filled": -4.26, "lowest_empty": -3.37, "shares_of_those_on_the_adsorbate": [0.01, 0.01]}}, "HSE06": {"free_adsorbate": {"highest_filled": -7.52}, "clean_slab_on_the_mesh": {"highest_filled": -5.62, "lowest_empty": -3.61}, "with_the_adsorbate_on_the_mesh": {"highest_filled": -4.98, "lowest_empty": -2.93, "shares_of_those_on_the_adsorbate": [0.01, 0.01]}}}, "runs_below": "They are those on the slab with its adsorbate, and any that ran out of memory. The references' had like inputs, and are left out with their warnings. The first steps were stopped after six on purpose, which the DFT code can call a failure.", "run_times": ["run in the DFT code that needed more memory, 7 runs: 47 to 1,575 s each on 8 vCPUs (AMD EPYC, Intel Xeon).", "relaxations with a learned potential, and not DFT, 2 runs (129 atoms): 41 to 65 s each on one shared H100.", "search for poses with the learned potential PET-MAD-S 1.6.0 and D3, 2 runs (129 atoms): 2,338 to 2,461 s each on 16 vCPUs (AMD EPYC).", "r²SCAN+rVV10 first steps from several poses in the DFT code, 6 runs (129 atoms): 381 to 1,266 s each on 8 vCPUs (AMD EPYC, Intel Xeon).", "r²SCAN+rVV10 relaxation, 6 runs (129 atoms): 214 to 612 s each on 8 vCPUs (AMD EPYC, Intel Xeon).", "r²SCAN+rVV10 single point, 4 runs (129 atoms): 205 to 711 s each on 16 vCPUs (AMD EPYC, Intel Xeon).", "rev-vdW-DF2 and RPBE single points (129 atoms): 413 s on 8 vCPUs (Intel Xeon).", "HSE06 single point (129 atoms): 2,537 s on 8 vCPUs (Intel Xeon).", "ωB97M-V single point (129 atoms): 4,235 s on 16 vCPUs (Intel Xeon)."]}